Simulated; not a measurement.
{"reaction": "[Ru(H₂O)₆]³⁺ + C₂H₄O₇P₂⁴⁻ ⇌ [Ru(C₂H₅O₇P₂)(OH)(H₂O)₃]⁻ + 2 H₂O", "what": "Binding of C₂H₄O₇P₂⁴⁻, to give Ru(III) with 1 × 1-hydroxyethane-1,1-diphosphonate, at a net charge of −1", "ligand": {"name": "1-hydroxyethane-1,1-diphosphonate", "as_a_neutral_molecule": "C₂H₈O₇P₂", "SMILES_without_its_movable_protons,_and_with_its_donors_numbered": "[O-:1]P([O-:2])(=[O:3])C(C)([O-:7])P([O-:4])([O-:5])=[O:6]"}, "about": "An equilibrium in water at 25 °C and infinite dilution, of the sort that decides what wet etches, cleans and polishes dissolve and keep in solution. A complex here has one central atom, and is given in its lowest form found, with whatever number of bound waters that has. Ions and ligands are crossed to fill series, so many of these species would really precipitate, polymerise or react further, or form too slowly to be seen, and none of that is considered.", "series": ["Binding of C₂H₄O₇P₂⁴⁻, to give M(III) with 1 × 1-hydroxyethane-1,1-diphosphonate, at a net charge of −1", "Binding of L, with a charge of −4, to give Ru(III) with 1 × L, at a net charge of −1", "Binding of C₂H₄O₇P₂⁴⁻, to give Ru(III) with n × 1-hydroxyethane-1,1-diphosphonate, at a net charge of +3 − 4n"], "method": {"solvent": "There are two models of the water, both inside a continuum. The fuller one gives each solute 12 explicit outer waters, beyond any that are bound to its centre. The other has no outer waters. The continuum has no hydrogen bonds, and hydrates small or highly charged ions too weakly, so without outer waters a reaction that neutralises charge is often too favourable by many powers of ten.", "structures": "The learned potential OrbMol-v2, with a cheap continuum and corrections from DFT, searched the number of bound waters, the donors, the protons' places, the shape and the conformation. The lowest forms were then relaxed in B3LYP-D4 by PySCF, in C-PCM water with SMD's radii, with def2-SVP on H to F, def2-TZVP on heavier atoms (less the main groups' f functions), and diffuse functions on N, chalcogens and halogens. They were ranked by their free energy in ωB97M-V, the main method, less 8 kJ/mol for each bound water, which is our estimate of its gain from outer waters. The lowest was given outer waters, as were any close second and any likely form with one or two more bound waters, which may last only among outer ones. The lowest of those was then taken, by that method and the potential's vibrations, or by DFT's own where those were in doubt. It's used in every method. The model with no outer waters uses the form from which that cluster was begun, which needn't be its own lowest. Except under its clusters, a species is described below as it is with no outer waters.", "outer_waters": "The learned potential searched about 250 arrangements of the outer waters on that form, and B3LYP-D4 relaxed the whole of the likeliest cluster in which the solute keeps its protons and ligands. Its vibrations are from one-sided differences of DFT's forces, less the potential's estimate of their anharmonic error. A solute X has the chemical potential of X(H₂O)₁₂, less that of (H₂O)₁₂ at a twelfth of the liquid's concentration. One minimum so stands for the liquid's many arrangements. Bound waters may come off as it relaxes, which leaves more than 12 outer ones, and those further ones are subtracted at water's own chemical potential. The solute's conformation isn't searched again among the waters, so it may keep an inner hydrogen bond that they would really open. A free ligand, or an ion with only water's ligands, usually has the mean of two or three independent searches. Any CCSD(T) value with outer waters is ωB97M-V's, plus what CCSD(T) changes in the reaction without them, in which each proton is for this counted as H₃O⁺ less H₂O. There is none if a species has another form among the waters.", "free_energies": "All methods share the terms for nuclear motion: a rigid rotor with B3LYP-D4's unscaled harmonic vibrations, from differences of its forces, with Grimme's free-rotor entropy for modes under about 100 cm⁻¹. Small imaginary wavenumbers, which waters' nearly free turns often give, count as real. The terms include the spin's multiplicity and the symmetry number, which for a complex and its clusters is that of its donors on the nearest ideal polyhedron, halved if it's chiral and its ligand isn't. A linear complex has the whole molecule's, if that is larger. Other forms, conformers and orbital degeneracy aren't counted. Solutes are at 1 mol/L, and water is the pure liquid.", "stand_ins": "So it searched again, with a closed-shell element standing in for the centre, for the forms and outer waters of [Ru(C₂H₅O₇P₂)(OH)(H₂O)₃]⁻. DFT relaxed both results with the real element, and the second was taken if it was clearly lower or a new form.", "energies": "Final energies are single points by PySCF, in the def2-TZVPD basis with density fitting, in SMD's continuum of water at 25 °C, with SMD18's radii for Br and I and at least 2 Å for each metal. Elements past Kr have def2's scalar-relativistic core potentials, and there is no other relativity, no spin–orbit coupling and no counterpoise correction. The second continuum is C-PCM, with 1.2 times the van der Waals radii (1.32 Å for H, and at least 2.4 Å for metals) and no surface tensions. The values in a vacuum are on the same structures. There most ions with two or more negative charges don't bind their last electrons, which only the basis holds in. Open shells are unrestricted. Several fillings of the centre's open shell were tried where its levels lie close.", "water": "With outer waters, a water molecule's chemical potential is the step from (H₂O)₁₂ to (H₂O)₁₃, by the means of about 16 searches of each. Without them, it's that of one molecule in the continuum, at 55.34 mol/L.", "properties": "Charges, spins and Wiberg's bond orders are of ωB97M-V's orbitals in SMD, in intrinsic atomic orbitals that are built on the free atoms' Hartree–Fock orbitals. The frontier levels are that calculation's too, where the lowest empty one is often a diffuse state, and the dipole is about the centre of mass.", "tests": "Of 464 species that were searched again with twice the starts, 13 came out over 14 kJ/mol lower with outer waters, which is 2.5 powers of ten in a constant, and 13 as much higher. The largest fall was 25 kJ/mol. Of 925 searches of outer waters on ions that had several, 1 ended over 25 kJ/mol above their middle one, or the lower of two. Such a stray is left out, but wouldn't be noticed in a complex with a ligand, which nearly always has only one. In 189 reactions with no outer waters, ωB97M-V/def2-QZVPPD was 2.9 kJ/mol from the main method on average (4.2% of their free energies' mean size). In 189 reactions with no outer waters, ωB97M-V by Psi4 was 0.9 kJ/mol from the main method on average (1.3% of their free energies' mean size).", "runs": "The runs below include those on rival forms, whose warnings needn't apply to the forms that are used."}, "results": [{"model": "with 12 outer waters", "equation": "[Ru(H₂O)₆]³⁺ + C₂H₄O₇P₂⁴⁻ ⇌ [Ru(C₂H₅O₇P₂)(OH)(H₂O)₃]⁻ + 2 H₂O", "known_error": "Against 553 binding constants that were measured, or follow from measured constants, ωB97M-V's values with 12 outer waters were 2.5 powers of ten off on average (50% of their mean size), with a mean error of +1.8. The other methods' average misses were: PBE0-D3(BJ) 3.3, r²SCAN-D4 2.9, CCSD(T) 2.5 (on 131). Between like-charged cases that differ only in the ion or the ligand, the 2741 changes were off by 67% of their measured mean size, and 92% of the 1754 of a power of ten or more had the right sign. Within one oxidation state, the 2708 changes were off by 67% of their measured mean size, and 92% of the 1736 of a power of ten or more had the right sign. The check of ωB97M-V, whose marks were 2 powers of ten, 50% and 85%, was missed. For the 172 with a ligand that we class, like this one, as binding by two donors, the mean error was +2.3, with a standard deviation of 1.8. For the 6 with this case's charges, the mean error was +11.4, with a standard deviation of 2.8. For the 5 with this ligand, the mean error was +2.5, with a standard deviation of 1.8. Too few have this ion to give an error for those.", "scatter": "Independent searches of one solute's outer waters scatter by about 6 kJ/mol, which here is a standard deviation of about 1.3 in the value.", "log₁₀ K of binding": {"ωB97M-V": 22.9, "PBE0-D3(BJ)": 24.3, "r²SCAN-D4": 22.8}, "agreement": "The 3 methods agree in sign, and span 1.5, or 7% of ωB97M-V's value. They share the structures and the model of the water, whose errors aren't in that spread."}, {"model": "with no outer waters", "equation": "[Ru(H₂O)₆]³⁺ + C₂H₄O₇P₂⁴⁻ ⇌ [Ru(C₂H₅O₇P₂)(OH)(H₂O)₃]⁻ + 2 H₂O", "known_error": "Against 553 binding constants that were measured, or follow from measured constants, ωB97M-V's values with no outer waters were 9.3 powers of ten off on average (185% of their mean size), with a mean error of +9.3. The other methods' average misses were: PBE0-D3(BJ) 10.0, r²SCAN-D4 10.1, LC-ωPBE-D3(BJ) 10.4, CCSD(T) 9.1 (on 188). Between like-charged cases that differ only in the ion or the ligand, the 2741 changes were off by 121% of their measured mean size, and 93% of the 1754 of a power of ten or more had the right sign. Within one oxidation state, the 2708 changes were off by 120% of their measured mean size, and 93% of the 1736 of a power of ten or more had the right sign. The check of ωB97M-V, whose marks were 2 powers of ten, 50% and 85%, was missed. For the 172 with a ligand that we class, like this one, as binding by two donors, the mean error was +9.8, with a standard deviation of 4.6. For the 6 with this case's charges, the mean error was +37.6, with a standard deviation of 11.6. For the 5 with this ligand, the mean error was +17.5, with a standard deviation of 4.3. Too few have this ion to give an error for those.", "log₁₀ K of binding": {"ωB97M-V": 53.1, "PBE0-D3(BJ)": 56.0, "r²SCAN-D4": 56.4, "LC-ωPBE-D3(BJ)": 53.7}, "agreement": "The 4 methods agree in sign, and span 3.3, or 6% of ωB97M-V's value. They share the structures and the model of the water, whose errors aren't in that spread.", "in_another_continuum": {"ωB97M-V in C-PCM": 84.8}}], "free_energy's_parts_kJ_per_mol": {"ωB97M-V energy in a vacuum": -4933.7, "ωB97M-V SMD solvation": 4650.5, "B3LYP-D4 nuclear motion, with spin and symmetry": -20.0, "total with no outer waters": -303.2, "ωB97M-V change to the model with outer waters": 172.5, "total with 12 outer waters": -130.6}, "species": [{"species": "[Ru(H₂O)₆]³⁺", "spin": "doublet", "spins_tried": ["doublet"], "ωB97M-V_⟨S²⟩": 0.752, "coordination_number": 6, "shape": "octahedral", "bonds_to_the_centre": [{"donor": "H₂O", "B3LYP-D4_lengths_Å": [2.025, 2.026, 2.033, 2.034, 2.084, 2.084], "ωB97M-V_bond_orders": [0.41, 0.41, 0.41, 0.41, 0.35, 0.35]}], "ωB97M-V_charges_e": {"Ru": 1.47, "H₂O, on average": 0.26}, "ωB97M-V_spin_on_the_centre": 0.92, "most_positive_proton": {"on": "O", "ωB97M-V_charge_e": 0.459, "B3LYP-D4_bond_length_Å": 0.975}, "ωB97M-V_levels_eV": {"highest filled": -10.667, "lowest empty": -1.834}, "ωB97M-V_dipole_D": 0.03, "ωB97M-V_SMD_solvation_energy_kJ_per_mol": -1990.6, "B3LYP-D4_zero_point_energy_kJ_per_mol": 409.2, "symmetry_number": 24, "searched": {"relaxations by the learned potential": 396, "constitutions ranked by DFT": 6, "forms that DFT began to relax": 10}, "its_clusters_with_outer_waters": [{"hydrogen_bonds_given_to_the_outer_waters": 12, "hydrogen_bonds_taken_from_them": 2, "ωB97M-V_charge_on_them_e": 0.99, "B3LYP-D4_bonds_to_the_centre_Å": {"H₂O": [2.018, 2.02, 2.039, 2.05, 2.105, 2.11]}, "ωB97M-V_chemical_potential_less_that_with_no_outer_waters_kJ_per_mol": -108.7}, {"hydrogen_bonds_given_to_the_outer_waters": 12, "hydrogen_bonds_taken_from_them": 2, "ωB97M-V_charge_on_them_e": 0.98, "B3LYP-D4_bonds_to_the_centre_Å": {"H₂O": [2.026, 2.027, 2.041, 2.057, 2.096, 2.103]}, "ωB97M-V_chemical_potential_less_that_with_no_outer_waters_kJ_per_mol": -104.3}, {"hydrogen_bonds_given_to_the_outer_waters": 12, "hydrogen_bonds_taken_from_them": 2, "ωB97M-V_charge_on_them_e": 1.02, "B3LYP-D4_bonds_to_the_centre_Å": {"H₂O": [2.021, 2.027, 2.031, 2.058, 2.094, 2.121]}, "ωB97M-V_chemical_potential_less_that_with_no_outer_waters_kJ_per_mol": -104.6}]}, {"species": "C₂H₄O₇P₂⁴⁻", "spin": "singlet", "the_ligands'_movable_protons_are_on": {"alcohol O": 1}, "most_positive_proton": {"on": "O", "ωB97M-V_charge_e": 0.375, "B3LYP-D4_bond_length_Å": 0.977}, "ωB97M-V_most_negative_donor's_charge_e": -1.23, "ωB97M-V_levels_eV": {"highest filled": -8.536, "lowest empty": 1.24}, "ωB97M-V_dipole_D": 9.44, "ωB97M-V_SMD_solvation_energy_kJ_per_mol": -3119.6, "B3LYP-D4_zero_point_energy_kJ_per_mol": 216.3, "symmetry_number": 1, "searched": {"relaxations by the learned potential": 264, "constitutions ranked by DFT": 2, "forms that DFT began to relax": 5}, "its_clusters_with_outer_waters": [{"hydrogen_bonds_given_to_the_outer_waters": 0, "hydrogen_bonds_taken_from_them": 15, "ωB97M-V_charge_on_them_e": -1.2, "ωB97M-V_chemical_potential_less_that_with_no_outer_waters_kJ_per_mol": -110.8}, {"hydrogen_bonds_given_to_the_outer_waters": 0, "hydrogen_bonds_taken_from_them": 14, "ωB97M-V_charge_on_them_e": -1.15, "ωB97M-V_chemical_potential_less_that_with_no_outer_waters_kJ_per_mol": -105.7}, {"hydrogen_bonds_given_to_the_outer_waters": 0, "hydrogen_bonds_taken_from_them": 15, "ωB97M-V_charge_on_them_e": -1.21, "ωB97M-V_chemical_potential_less_that_with_no_outer_waters_kJ_per_mol": -111.9}]}, {"species": "[Ru(C₂H₅O₇P₂)(OH)(H₂O)₃]⁻", "spin": "doublet", "spins_tried": ["doublet", "quartet"], "ωB97M-V_⟨S²⟩": 0.753, "coordination_number": 6, "shape": "octahedral", "opposite_each_other": ["H₂O and H₂O", "H₂O and phosphoryl O of C₂H₅O₇P₂", "OH and phosphoryl O of C₂H₅O₇P₂"], "bonds_to_the_centre": [{"donor": "phosphoryl O of C₂H₅O₇P₂", "B3LYP-D4_lengths_Å": [2.018, 2.108], "ωB97M-V_bond_orders": [0.48, 0.33]}, {"donor": "OH", "B3LYP-D4_lengths_Å": [1.945], "ωB97M-V_bond_orders": [0.69]}, {"donor": "H₂O", "B3LYP-D4_lengths_Å": [2.106, 2.107, 2.121], "ωB97M-V_bond_orders": [0.34, 0.3, 0.32]}], "ωB97M-V_charges_e": {"Ru": 1.32, "C₂H₅O₇P₂": -2.2, "H₂O, on average": 0.13, "OH": -0.52}, "ωB97M-V_spin_on_the_centre": 0.86, "the_ligands'_movable_protons_are_on": {"alcohol O": 1, "phosphoryl O": 1}, "most_positive_proton": {"on": "O", "ωB97M-V_charge_e": 0.444, "B3LYP-D4_bond_length_Å": 0.972}, "ωB97M-V_levels_eV": {"highest filled": -8.764, "lowest empty": -0.115}, "ωB97M-V_dipole_D": 18.46, "ωB97M-V_SMD_solvation_energy_kJ_per_mol": -398.1, "B3LYP-D4_zero_point_energy_kJ_per_mol": 492.2, "symmetry_number": 1, "searched": {"relaxations by the learned potential": 4312, "constitutions ranked by DFT": 391, "forms that DFT began to relax": 98}, "other_forms": [{"form": "[Ru(C₂H₆O₇P₂)(OH)₂(H₂O)₂]⁻", "spin": "doublet", "shape": "octahedral", "donors": {"phosphoryl O of C₂H₆O₇P₂": 2, "OH": 2, "H₂O": 2}, "the_ligands'_movable_protons_are_on": {"phosphoryl O": 2, "alcohol O": 1}, "free_energy_above_it_with_no_outer_waters_kJ_per_mol": {"ωB97M-V": 0.2, "PBE0-D3(BJ)": -1.1, "r²SCAN-D4": -2.6, "LC-ωPBE-D3(BJ)": 0.3}}, {"form": "[Ru(C₂H₄O₇P₂)(H₂O)₄]⁻", "spin": "doublet", "shape": "octahedral", "donors": {"phosphoryl O of C₂H₄O₇P₂": 2, "H₂O": 4}, "the_ligands'_movable_protons_are_on": {"alcohol O": 1}, "free_energy_above_it_with_no_outer_waters_kJ_per_mol": {"ωB97M-V": 11.6, "PBE0-D3(BJ)": 10.5, "r²SCAN-D4": 11.8, "LC-ωPBE-D3(BJ)": 10.0}}, {"form": "[Ru(C₂H₄O₇P₂)(H₂O)₃]⁻", "spin": "doublet", "shape": "octahedral", "donors": {"phosphoryl O of C₂H₄O₇P₂": 2, "alcohol O of C₂H₄O₇P₂": 1, "H₂O": 3}, "the_ligands'_movable_protons_are_on": {"phosphoryl O": 1}, "free_energy_above_it_with_no_outer_waters_kJ_per_mol": {"ωB97M-V": 7.4, "PBE0-D3(BJ)": 5.8, "r²SCAN-D4": 8.8, "LC-ωPBE-D3(BJ)": 6.0}}], "B3LYP-D4_harmonic_wavenumbers_cm⁻¹": "47 97 116 132 144 160 164 169 171 183 194 204 217 229 239 249 251 257 273 288 299 305 311 337 349 380 394 416 419 428 451 462 472 486 514 520 524 542 567 584 631 723 730 776 787 844 911 913 930 976 982 999 1021 1066 1083 1109 1126 1154 1158 1336 1383 1432 1443 1591 1600 1610 2790 3039 3123 3146 3166 3622 3724 3726 3747 3768 3774 3799", "B3LYP-D4_atoms_Å": "Ru 0.000 0.000 0.000; O -1.214 -1.204 -1.072; P -2.751 -0.971 -1.278; O -3.278 -1.870 -2.358; O -3.052 0.523 -1.428; C -3.534 -1.411 0.372; C -4.199 -2.784 0.369; O -4.529 -0.412 0.671; P -2.274 -1.303 1.715; O -1.481 -0.008 1.500; O -1.443 -2.545 1.866; O -3.136 -1.134 3.058; H -4.998 -2.808 -0.386; H -4.639 -3.004 1.354; H -3.470 -3.571 0.131; O 0.865 -1.757 0.814; O 1.388 0.013 -1.363; O 1.168 1.182 1.295; O -0.880 1.731 -0.814; H -4.294 0.378 0.146; H -3.821 -0.444 2.991; H 0.102 -2.244 1.242; H 1.209 -2.345 0.121; H 1.317 0.818 -1.901; H 1.315 2.100 1.010; H 2.045 0.820 1.511; H -1.017 2.423 -0.146; H -1.807 1.408 -1.089", "forms_compared_with_outer_waters": {"about": "Each is from its own search, and as DFT left it. Their free energies are by ωB97M-V and the learned potential's vibrations, and are unsure by about 10 kJ/mol. ", "forms": [{"form": "[Ru(C₂H₅O₇P₂)(OH)(H₂O)₃]⁻", "spin": "doublet", "shape": "octahedral", "donors": {"phosphoryl O of C₂H₅O₇P₂": 2, "H₂O": 3, "OH": 1}, "the_ligands'_movable_protons_are_on": {"alcohol O": 1, "phosphoryl O": 1}, "free_energy_kJ_per_mol": 0}, {"form": "[Ru(C₂H₆O₇P₂)(OH)₂(H₂O)₂]⁻", "spin": "doublet", "shape": "octahedral", "donors": {"phosphoryl O of C₂H₆O₇P₂": 2, "OH": 2, "H₂O": 2}, "the_ligands'_movable_protons_are_on": {"phosphoryl O": 2, "alcohol O": 1}, "free_energy_kJ_per_mol": 6}]}, "its_clusters_with_outer_waters": [{"hydrogen_bonds_given_to_the_outer_waters": 5, "hydrogen_bonds_taken_from_them": 9, "ωB97M-V_charge_on_them_e": -0.14, "B3LYP-D4_bonds_to_the_centre_Å": {"phosphoryl O of C₂H₅O₇P₂": [2.016, 2.098], "OH": [1.959], "H₂O": [2.075, 2.106, 2.128]}, "ωB97M-V_chemical_potential_less_that_with_no_outer_waters_kJ_per_mol": -60.9}], "the_first_cluster's_B3LYP-D4_atoms_Å": "Ru 0.000 0.000 0.000; O -0.864 -1.290 -1.286; P -2.364 -1.370 -1.675; O -2.526 -2.383 -2.785; O -2.948 0.021 -1.933; C -3.298 -1.937 -0.141; C -3.889 -3.336 -0.293; O -4.367 -0.993 0.079; P -2.198 -1.846 1.338; O -1.556 -0.450 1.334; O -1.203 -2.980 1.382; O -3.131 -1.959 2.607; H -4.590 -3.350 -1.140; H -4.434 -3.622 0.619; H -3.104 -4.079 -0.480; O 1.098 -1.703 0.649; O 1.413 0.502 -1.260; O 0.803 1.172 1.513; O -1.130 1.597 -0.780; H -4.201 -0.249 -0.536; H -3.783 -1.191 2.737; H 0.408 -2.307 1.026; H 1.435 -2.186 -0.167; H 2.139 -0.142 -1.277; H 0.932 2.143 1.329; H 1.647 0.793 1.873; H -1.445 2.280 -0.135; H -1.925 1.185 -1.213; O -1.686 3.586 0.971; H -0.731 3.839 0.989; H -2.164 4.351 0.617; O -2.526 1.646 2.803; H -2.328 2.423 2.239; H -2.110 0.897 2.316; O -0.823 -5.288 -0.010; H 0.018 -5.632 0.327; H -0.983 -4.460 0.505; O 1.878 -2.999 -1.533; H 1.059 -3.376 -1.951; H 2.224 -2.368 -2.183; O -4.933 -2.678 -4.024; H -5.261 -3.547 -3.753; H -4.065 -2.583 -3.556; O 2.898 -0.335 2.237; H 2.386 -1.031 1.767; H 2.910 -0.610 3.167; O -0.243 -4.016 3.752; H 0.639 -4.344 3.525; H -0.588 -3.633 2.913; O -0.383 -4.202 -2.526; H -1.130 -3.574 -2.660; H -0.584 -4.646 -1.668; O -4.089 0.722 -4.300; H -3.666 0.463 -3.444; H -3.807 1.637 -4.445; O 1.023 3.750 0.861; H 1.403 3.618 -0.054; H 1.641 4.321 1.341; O 1.993 3.068 -1.528; H 1.476 3.394 -2.280; H 1.789 2.088 -1.472; O -4.771 0.076 2.703; H -4.905 -0.069 1.745; H -4.091 0.795 2.747"}], "run_times": ["a search by a learned potential (OrbMol-v2, with a cheap continuum), with single points by B3LYP-D4 in C-PCM water in PySCF, 3 runs (3 to 19 atoms): 18 to 195 s each on 8 vCPUs (AMD EPYC).", "relaxation of the likeliest forms by B3LYP-D4 in C-PCM water, in PySCF, 3 runs (15 to 19 atoms): 344 to 863 s each on 8 vCPUs (AMD EPYC).", "a search by a learned potential (OrbMol-v2, with a cheap continuum), with single points and forces by B3LYP-D4 in C-PCM water in PySCF (19 atoms): 160 s on 8 vCPUs (Intel Xeon).", "relaxation of the likeliest forms by B3LYP-D4 in C-PCM water, in PySCF (3 atoms): 17 s on 4 vCPUs (AMD EPYC).", "vibrations by B3LYP-D4 in C-PCM water, in PySCF (3 atoms): 5 s on 4 vCPUs (AMD EPYC).", "def2-TZVPD single points in PySCF, in four functionals in SMD water, and in ωB97M-V also in C-PCM and a vacuum, 7 runs (3 to 19 atoms): 11 to 653 s each on 4 vCPUs (AMD EPYC, Intel Xeon).", "vibrations by B3LYP-D4 in C-PCM water, in PySCF, 2 runs (15 to 19 atoms): 218 to 388 s each on 16 vCPUs (AMD EPYC).", "a search of outer waters by a learned potential (OrbMol-v2, with a cheap continuum), 8 runs (51 to 64 atoms): 739 to 1,204 s each on 32 vCPUs (AMD EPYC, Intel Xeon).", "relaxation with outer waters by B3LYP-D4 in C-PCM water, in PySCF, 6 runs (51 to 55 atoms): 835 to 1,481 s each on 16 vCPUs (AMD EPYC, Intel Xeon).", "vibrations with outer waters by B3LYP-D4 in C-PCM water, in PySCF, 22 runs (51 to 64 atoms): 1,477 to 3,345 s each on 32 vCPUs (AMD EPYC, Intel Xeon).", "def2-TZVPD single points in PySCF, in three functionals in SMD water, 3 runs (55 atoms): 1,145 to 2,246 s each on 16 vCPUs (AMD EPYC).", "a search by a learned potential (OrbMol-v2, with a cheap continuum), with single points by B3LYP-D4 in C-PCM water in PySCF, 5 runs (15 to 31 atoms): 89 to 1,721 s each on 16 vCPUs (AMD EPYC, Intel Xeon).", "def2-TZVPD single points in PySCF, in three functionals in SMD water, 5 runs (51 to 64 atoms): 578 to 2,218 s each on 32 vCPUs (AMD EPYC, Intel Xeon).", "relaxation of the likeliest forms by B3LYP-D4 in C-PCM water, in PySCF, 14 runs (25 to 31 atoms): 1,528 to 3,219 s each on 16 vCPUs (AMD EPYC, Intel Xeon).", "a search by a learned potential (OrbMol-v2, with a cheap continuum), with single points and forces by B3LYP-D4 in C-PCM water in PySCF, 4 runs (28 to 31 atoms): 2,194 to 3,194 s each on 16 vCPUs (AMD EPYC).", "a search by a learned potential (OrbMol-v2, with a cheap continuum and a closed-shell stand-in for the centre), with single points by B3LYP-D4 in C-PCM water in PySCF, 2 runs (31 atoms): 1,086 to 1,427 s each on 16 vCPUs (AMD EPYC).", "a search by a learned potential (OrbMol-v2, with a cheap continuum and a closed-shell stand-in for the centre), with single points and forces by B3LYP-D4 in C-PCM water in PySCF, 4 runs (31 atoms): 2,070 to 3,149 s each on 16 vCPUs (AMD EPYC).", "def2-TZVPD single points in PySCF, in four functionals in SMD water, and in ωB97M-V also in C-PCM and a vacuum, 41 runs (22 to 31 atoms): 910 to 2,348 s each on 8 vCPUs (AMD EPYC, Intel Xeon).", "vibrations by B3LYP-D4 in C-PCM water, in PySCF, 4 runs (25 to 28 atoms): 1,133 to 1,564 s each on 32 vCPUs (AMD EPYC, Intel Xeon).", "relaxation with outer waters by B3LYP-D4 in C-PCM water, in PySCF, 4 runs (64 atoms): 1,962 to 5,319 s each on 32 vCPUs (AMD EPYC).", "a search of outer waters by a learned potential (OrbMol-v2, with a cheap continuum), with a closed-shell stand-in for the centre, 2 runs (64 atoms): 2,020 to 2,085 s each on 32 vCPUs (AMD EPYC)."]}